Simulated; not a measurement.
{"formula": "CoPdSi4", "space_group": "R-3m", "property": "relaxed structure and formation energy", "method": {"name": "r²SCAN", "program": "dft", "known_error": "On alloys and other crystals with few anions or none in our tests, it missed measured formation enthalpies by 0.05 eV per atom and volumes by 1.5% on average. Its competing phases and elements may have used any of our builds. Put on one zero, their energies agreed within 0.13 meV per atom in nine of ten, but about one magnetic run in fifty ended in another state."}, "notes": ["A learned potential took the relaxation's first steps, and DFT finished it. No distortion of lower symmetry was looked for, except any that an order of spins or orbitals brings, so the crystal may be unstable against one.", "The hull is built from a list of measured and predicted phases of these elements, in the same method. Most of those were relaxed by a learned potential and then loosely by DFT, which in a few left the potential's cell as it was.", "In our tests the cohesive energies of 22 transition metals missed by 0.4 eV per atom on average, and a compound carries its elements' errors in proportion.", "The states at the Fermi level are averaged over about 0.1 eV.", "A label such as Si1 counts that element's sites, in the structure's order.", "Our list of phases has no other structure of this formula, so none was compared.", "r²SCAN puts the magnetic metals Cr, Fe and Co too low in energy beside many of their compounds, so one that has been made can seem unstable, most of all where that element is among its competing phases. In our tests, the formation energies of CoSb, Co₂P, Zr₂Co, HfCo₂, FeGe, FeSi and Cr₃Si lay about 0.1 to 0.2 eV per atom above measured ones, but those of Pt's alloys with Cr or Fe (CrPt₃, FePt, FePt₃ and Fe₃Pt) lay about as far below."], "structure": {"cell": {"a": 3.852, "c": 19.662}, "sites": [["Co", "3a", 0, 0, 0], ["Pd", "3b", 0, 0, 0.5], ["Si", "6c", 0, 0, 0.1147], ["Si", "6c", 0, 0, 0.3704]], "relaxed_in": "r²SCAN", "before_relaxation": {"source": "a guess, made by putting other elements into another crystal's structure, and relaxing or resizing it with learned potentials", "space_group": "R-3m", "cell": {"a": 3.851, "c": 19.636}, "sites": [["Co", "3a", 0, 0, 0], ["Pd", "3b", 0, 0, 0.5], ["Si", "6c", 0, 0, 0.1144], ["Si", "6c", 0, 0, 0.3708]]}}, "values": {"formation_energy_eV_per_atom": -0.296, "energy_above_hull_meV_per_atom": 75, "cohesive_energy_eV_per_atom": 4.88, "band_gap_eV": 0.0, "states_at_fermi_level_per_eV_per_atom": 0.16, "unenhanced_sommerfeld_coefficient_mJ_per_K2_per_mol_of_atoms": 0.38, "density_g_per_cm3": 5.48, "volume_Å3_per_atom": 14.03, "magnetic_order": "none", "dimensions_of_bonding": 3, "is_polar": false, "nearest_neighbours_Å": {"Co–Si": 2.25, "Pd–Si": 2.45}, "neighbours": {"Co": "8 Si (2 at 2.25 and 6 at 2.34 Å) [cube]", "Pd": "8 Si (6 at 2.45 and 2 at 2.55 Å) [cube]", "Si1": "1 Co at 2.25 Å, 3 Pd at 2.45 Å and 3 Si at 2.70 Å", "Si2": "3 Co at 2.34 Å, 1 Pd at 2.55 Å and 6 Si (3 at 2.66 and 3 at 2.70 Å)"}, "shortest_distances_of_other_pairs_Å": {"Co–Co": 3.85, "Pd–Pd": 3.85, "Co–Pd": 3.96}, "lowest_mixture_of_other_formulas": [{"formula": "CoSi2", "space_group": "Fm-3m", "share_of_atoms": 0.5, "formation_energy_eV_per_atom": -0.401, "structure_is_from": "the Materials Project"}, {"formula": "Pd2Si", "space_group": "P-62m", "share_of_atoms": 0.25, "formation_energy_eV_per_atom": -0.683, "structure_is_from": "the Materials Project"}, {"formula": "Si", "share_of_atoms": 0.25}], "energy_above_that_mixture_meV_per_atom": 75}, "notes_on_the_results": {"notes": ["The formation energy is relative to ferromagnetic fcc Co (lower in r²SCAN than its usual form), fcc Pd (ferromagnetic in r²SCAN, unlike the real metal; the moments lower that metal by about 10 meV per Pd atom) and diamond Si.", "The relaxed crystal is itself among the listed phases, one built by analogy with a form of CoNiSi₄.", "No lower state came from starting with parallel spins."]}, "run_times": {"relaxation_and_ground_state": ["The learned potential PET-OMat, first guess at the structure, which DFT may not use (6 atoms): 9 s on 4 vCPUs (AMD EPYC).", "r²SCAN single point, 5 runs (6 atoms): from 7 s (108 k-points, spin-polarised) to 17 s (1,323 k-points) on 4 vCPUs (Intel Xeon), summing to 54 s.", "r²SCAN relaxation (6 atoms, 500 k-points, 9 steps): 19 s on 4 vCPUs (Intel Xeon).", "r²SCAN single point with band energies (6 atoms, 500 k-points, bands at 300 k-points): 14 s on 4 vCPUs (Intel Xeon).", "Together these used 6.4 vCPU-minutes."]}}